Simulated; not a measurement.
{"formula": "Rh4GaGe3", "space_group": "R3", "property": "Bader charges", "method": {"name": "r²SCAN, with Bader's analysis of the density", "program": "our DFT code", "known_error": "In our tests on over 100 crystals, our DFT code's and VASP's mean charges of an element differed by 0.01 e in the median, and by about 0.3 e at most, in perchlorates, where our DFT code's match a calculation with all the electrons."}, "notes": ["A Bader charge is not an oxidation state: in a salt it's usually smaller, and in an alloy it also counts how the atoms share the space.", "Our own script averages the atoms' charges, and gives any maximum of the density on a bond between two like atoms of a non-metal or metalloid to those atoms.", "Electrons between the atoms, as in an electride, count as an atom's unless the density has a maximum there."], "values": {"mean_charges_e": {"Rh": -0.46, "Ga": 0.62, "Ge": 0.41}, "mean_basin_volumes_Å3": {"Rh": 15.8, "Ga": 11.6, "Ge": 13.1}}, "structure": {"cell": {"a": 6.835, "c": 8.482}, "sites": [["Rh", "3a", 0, 0, 0], ["Rh", "9b", 0.0079, 0.7519, 0.4842], ["Ga", "3a", 0, 0, 0.7034], ["Ge", "9b", 0.1025, 0.3868, 0.9183]], "relaxed_in": "r²SCAN", "starting_structure": "a calculated one from the Materials Project"}, "ground_state": {"method": "r²SCAN", "program": "our DFT code", "energy_above_hull_meV_per_atom": 57, "magnetic_order": "none"}, "run_times": {"this_property": ["Our DFT code, r²SCAN single point with Bader charges (8 atoms, 864 k-points): 62 s on 4 vCPUs (AMD EPYC)."]}}